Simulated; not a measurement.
{"formula": "Sc4PtZn2Ga", "space_group": "R-3m", "property": "surface energy and work function", "of": {"face": "(1 1 -2 0)", "termination": "Sc4PtZn2Ga, with Sc4PtZn2Ga at 2.35 Å beneath it as cut"}, "method": {"name": "r²SCAN on a slab", "program": "dft", "known_error": "In our r²SCAN tests, work functions were 0.2 eV too low on average and up to 0.7 (37 faces of 16 crystals), and five elements' mean surface energies within 21% of measurement; compounds' are untested."}, "notes": ["The surface stress is rough: in our test on one face of a metal, it went from 0.8 to 1.9 N/m with the mesh and the thickness.", "The cut breaks 12.9 Sc–Sc (3.27 to 3.37 Å), 12.9 Sc–Zn (2.84 to 2.90 Å), 6.4 Pt–Zn (3.34 Å), 6.4 Sc–Ga (2.89 Å), 6.4 Sc–Pt (2.86 Å) and 6.4 Zn–Ga (3.29 Å) bonds per nm², for the two new faces together.", "The slab is bare and stoichiometric. A learned potential (PET-OMat) chose its cut and starting positions, from which r²SCAN relaxed it. A reconstruction may have been missed, and no other thickness was tried.", "The values leave out spin–orbit coupling."], "values": {"surface_energy_J_per_m2": 1.38, "work_function_eV": 3.9, "tensile_surface_stress_averaged_over_directions_N_per_m": 1.6, "outer_atoms_move_out_from_slab_middle_A": {"Sc": 0.05, "Pt": -0.36, "Zn": -0.01, "Ga": 0.1}}, "structure": {"cell": {"a": 4.692, "c": 22.9}, "sites": [["Sc", "6c", 0, 0, 0.1229], ["Sc", "6c", 0, 0, 0.3732], ["Pt", "3a", 0, 0, 0], ["Zn", "6c", 0, 0, 0.248], ["Ga", "3b", 0, 0, 0.5]], "relaxed_in": "r²SCAN", "starting_structure": "a calculated one from the Alexandria database", "slab": {"atoms": 40, "thickness_A": 11.7, "surface_cell": {"a": 8.1, "b": 8.13, "gamma": 109.5}}}, "ground_state": {"method": "r²SCAN", "program": "dft", "energy_above_hull_meV_per_atom": 0, "magnetic_order": "none"}, "run_times": {"this_property": ["The learned potential PET-OMat, first guess at the structure, which DFT may not use (8 atoms): 8 s on 4 vCPUs (AMD EPYC).", "The learned potential PET-OMat, screening and relaxations of candidate slabs, 3 runs (at most 112 atoms): from 29 s (1 face) to 3.1 min (15 faces) on 16 vCPUs, summing to 4.1 min.", "r²SCAN relaxation in a fixed cell, 5 runs (cell with vacuum): from 19 s (16 atoms, 64 k-points, 4 steps) to 2.4 min (48 atoms, 24 k-points, 5 steps) on 16 vCPUs, summing to 6.3 min.", "r²SCAN single point, 8 runs: from 18 s (16 atoms, 144 k-points, cell with vacuum) to 2.3 min (24 atoms, 84 k-points, cell with vacuum) on 16 vCPUs, summing to 8.3 min.", "r²SCAN single point, 2 runs (8 atoms): 70 s (1,296 k-points) and 74 s (1,372 k-points) on 4 vCPUs (Intel Xeon).", "Together these used 5.2 vCPU-hours.", "These runs were for 5 cuts of its faces together."]}}